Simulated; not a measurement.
{"formula": "Pt5Zn2Ge", "space_group": "Pbam", "property": "electric field gradients and quadrupole couplings", "method": {"name": "r²SCAN", "program": "dft", "known_error": "These runs use's own PAW data, which differ from the ground state's."}, "notes": ["The gradients are for atoms at rest. Vzz is the tensor's principal value of largest size. A coupling is the size of eQVzz/h, for the isotope's tabulated quadrupole moment Q (Stone, IAEA, INDC(NDS)-0833, 2021). A site's number counts its element's sites in the structure's order.", "Spin–orbit coupling is left out, which can move the gradients at and beside Pt. In our tests it moved some heavy elements' by next to nothing, and Bi's in Bi₂Se₃ by over half."], "caution": "Some of these results are doubtful; see the notes after them.", "structure": {"cell": {"a": 5.519, "b": 10.621, "c": 4.004}, "sites": [["Pt", "2a", 0, 0, 0], ["Pt", "4g", 0.0717, 0.2645, 0], ["Pt", "4h", 0.1959, 0.6049, 0.5], ["Zn", "4h", 0.1658, 0.8556, 0.5], ["Ge", "2c", 0, 0.5, 0]], "relaxed_in": "r²SCAN", "starting_structure": "a calculated one from the Alexandria database"}, "values": {"sites": {"Pt1": {"Vzz_1e21_V_per_m2": 16.0, "asymmetry": 0.28, "Vzz_axis": "at 55° to its shortest bond (to Zn)"}, "Pt2": {"Vzz_1e21_V_per_m2": -9.98, "asymmetry": 0.18, "Vzz_axis": "towards a neighbouring Pt"}, "Pt3": {"Vzz_1e21_V_per_m2": 7.75, "asymmetry": 0.44, "Vzz_axis": "at 52° to its shortest bond (to Ge)"}, "Zn": {"Vzz_1e21_V_per_m2": 2.82, "asymmetry": 0.22, "isotope": "67Zn", "quadrupole_coupling_size_MHz": 8.32, "highest_NQR_line_MHz": 2.47}, "Ge": {"Vzz_1e21_V_per_m2": 8.92, "asymmetry": 0.32, "isotope": "73Ge", "quadrupole_coupling_size_MHz": 42.3, "highest_NQR_line_MHz": 6.99}}}, "ground_state": {"method": "r²SCAN", "program": "dft", "energy_above_hull_meV_per_atom": 0, "magnetic_order": "none"}, "notes_on_the_results": {"notes": ["By Löwdin's projections in the DFT code, Pt1's d orbitals hold 9.19 electrons, and dxy + dx²−y² − (dxz + dyz)/2 − dz² is −0.02, with z along the axis of Vzz; Pt2's d orbitals hold 9.18 electrons, and dxy + dx²−y² − (dxz + dyz)/2 − dz² is +0.03, with z along the axis of Vzz; Pt3's d orbitals hold 9.14 electrons, and dxy + dx²−y² − (dxz + dyz)/2 − dz² is −0.03, with z along the axis of Vzz. These counts move charge from anions to cations, so they compare only between sites with like neighbours, and to about 0.03 electron. A positive imbalance makes Vzz more positive, but uneven p orbitals, which aren't counted, often outweigh it.", "The gradient at Pt1, Pt2 and Pt3 is what is left of large parts that cancel.", "At Zn and Ge, a coarser mesh of k-points may change the gradient by up to a quarter, or by 0.04 × 10²¹ V/m² where it is small.", "We haven't compared a gradient at Pt1, Pt2 and Pt3 with measurement, so the known error doesn't cover it."]}, "run_times": {"this_property": ["r²SCAN single point with electric field gradients (16 atoms, 800 k-points): 3.2 min on 4 vCPUs (Intel Xeon).", "r²SCAN single point with electric field gradients on a coarser k-mesh as a check (16 atoms, 378 k-points): 1.7 min on 4 vCPUs (Intel Xeon).", "r²SCAN single point (16 atoms, 378 k-points): 22 s on 16 vCPUs (AMD EPYC).", "Together these used 26 vCPU-minutes."]}}